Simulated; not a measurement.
{"formula": "CsNaWF6", "space_group": "P-31c", "property": "refractive index and optical absorption", "method": {"name": "r²SCAN+U by independent particles, moved to HSE06's gap, without excitons, local fields, phonons or spin–orbit coupling", "program": "dft", "known_error": "We have no test on magnets, and in our tests on 54 other crystals with direct gaps over 1.2 eV, it missed the refractive index measured below the gap by 3% on average."}, "notes": ["In a magnet one shift for all transitions is crude, and those within an ion's own shell, which colour many such crystals, are missing. If p, d or f levels of W form a band edge, spin–orbit coupling mixes them, which can brighten a weak or forbidden transition, though not one that parity forbids, and can shrink the spread between polarisations.", "Spin–orbit coupling, which is left out, may change the gap and this spectrum.", "The onsets share the error of HSE06's gap. In our one test on a magnet of a 4d or 5d metal HSE06's gap was about 2 eV wider than the measured one, and in 44 magnetic insulators of 3d metals it missed by 0.7 eV on average.", "The remaining notes are on the crystal's structure and ground state.", "The gap in r²SCAN+U may be too narrow, but a U on Mo or W can also open a gap in a crystal that is really a metal.", "The magnetic orders were compared without spin–orbit coupling, which is strong on W, and can change which is lowest.", "r²SCAN+U can choose the wrong magnetic order, or give one to a crystal that really has none."], "caution": "Some of these results are doubtful; see the notes after them.", "values": {"refractive_index_at_long_wavelengths": 1.45, "electronic_permittivity": 2.11, "refractive_index_at_589_nm": 1.47, "refractive_index_at_589_nm_by_polarisation": {"across c": 1.47, "along c": 1.46}, "birefringence_at_long_wavelengths": 0.007, "birefringence_at_589_nm": 0.005, "abbe_number": null, "onset_of_direct_absorption_at_1_per_μm_eV": 6.09, "onset_above_band_gap_eV": 4.02, "onset_of_direct_absorption_at_10_per_μm_eV": 6.43, "direct_absorption_at_589_nm_per_μm": 0.053, "efficiency_of_an_ideal_solar_cell_0.5_μm_thick_by_direct_absorption_percent": 0.2}, "structure": {"cell": {"a": 5.754, "c": 12.863}, "sites": [["Cs", "2b", 0, 0, 0], ["Na", "2c", "1/3", "2/3", 0.25], ["W", "2d", "2/3", "1/3", 0.25], ["F", "12i", 0.0439, 0.395, 0.6609]], "relaxed_in": "r²SCAN+U (U = 3 eV on W)", "starting_structure": "a calculated one from the Alexandria database"}, "ground_state": {"method": "r²SCAN+U", "program": "dft", "energy_above_hull_meV_per_atom": 37, "magnetic_order": "ferromagnetic", "kind_of_order_is_decided_in_this_method": false}, "notes_on_the_results": {"notes": ["Every transition is moved down by 0.24 eV, which makes the least direct gap 2.08 eV, as in HSE06. That is also its band gap.", "The transition across r²SCAN+U's least direct gap, at Γ, is forbidden or nearly so: its Kane energy 2|p|²/m is under 0.01 eV. No transition at that point up to 3.0 eV higher has a mean Kane energy of 1 eV.", "Direct absorption that is under 1 per μm, but can still matter in a thick piece, begins at the least direct gap of 2.08 eV.", "Some polarisation reaches 1 per μm at 6.06 eV, and at 6.18 eV all of them do, a spread of 0.13 eV. By axis, it is first reached at 6.18 eV across c and 6.06 eV along c. In between, the strongest absorption falls back to 1.7 per μm, at 6.18 eV.", "Up to 9 eV, the mean ε₂, smoothed by 0.1 eV, has peaks of 1.3 at 6.6 eV, 1.2 at 7.4 eV and 2.2 at 8.5 eV.", "Light of 589 nm lies above the direct gap, so the index there is the real part of a complex one, which we haven't tested and which can change fast with the wavelength. The mean index rises by 0.0079 from 656 to 486 nm, for an Abbe number of 59.3, which doesn't count, since the crystal absorbs at or near those wavelengths.", "Sunlight (AM1.5G) offers 12.9 mA/cm² above the band gap of 2.08 eV, of which a film 500 nm thick on a mirror, with no reflection at its front, absorbs 0.1. With only the radiative loss of a perfect absorber with that gap, a film's efficiency would be 0.2%.", "The remaining notes are on the crystal's structure and ground state.", "The magnetic order is undecided, since the lowest states are too close to rank with confidence."]}, "run_times": {"this_property": ["HSE06 single point with band energies (18 atoms, 32 k-points, bands at 2 k-points, spin-polarised): 44 s on 16 vCPUs (AMD EPYC).", "HSE06 single point with band energies (18 atoms, 32 k-points, bands at 2 k-points, spin-polarised): 28 s on 32 vCPUs (AMD EPYC).", "PBEsol+U single point, 2 runs (18 atoms, 12 k-points, spin-polarised): 5 to 11 s each on 4 vCPUs.", "PBEsol+U search for the lowest filling of the orbitals (18 atoms, 12 k-points, spin-polarised, light settings): 79 s on 4 vCPUs (Intel Xeon).", "r²SCAN+U single point with independent-particle optics (18 atoms, 147 k-points, 157 bands, k·p interpolation between the k-points, spin-polarised): 29 s on 16 vCPUs (AMD EPYC).", "r²SCAN+U single point with independent-particle optics (18 atoms, 147 k-points, 1 k-point for the optics, 40 empty bands, spin-polarised): 19 s on 16 vCPUs (AMD EPYC).", "Together these used 46 vCPU-minutes."]}}